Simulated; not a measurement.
{"formula": "LiGeTe2", "space_group": "P-1", "property": "orbital make-up of the electronic states", "method": {"name": "r²SCAN+rVV10, with Löwdin's projections of the states", "program": "our DFT code", "known_error": "In our tests on 61 crystals, our DFT code and VASP agreed within 0.05 eV on a centre and 1 point on a share nine times in ten, but another choice of orbitals often changes a share by 10 to 60% of itself, and typically moves a centre by 0.1 eV, or by 0.3 for an early metal's d and 0.7 for a metal's p."}, "notes": ["Our DFT code projects the states on free atoms' orbitals, made orthogonal by Löwdin's method, and our own script averages over energy, so counts and shares are approximate.", "A shell's centre is the mean energy of the middle 80% of its filled states, over all its element's atoms, and its marks are the means around their 10% and 90% points. Its count includes its share of the bonds, so a formally empty shell has one too.", "Energies are from the valence-band top, and states are counted down to −17 eV. A shell may have gaps between its marks, so its centre is a mean and needn't be a level. Weight in a distant band can pull a mark far out, and the centre too.", "The shares of the highest filled and the lowest empty state are means over any states that are degenerate with them. Those within 0.3 eV can differ, since a flatter band nearby can outweigh that state.", "The rest of the states lies in shells that aren't named, such as most elements' outer s, or in no orbital, as between the atoms. Most metals' empty p shells aren't projected on, so their neighbours' counts and shares take in part of that weight.", "These states are calculated without spin–orbit coupling, which would split Te 5p.", "The remaining notes are on the crystal's structure and ground state.", "Without spin–orbit coupling, a narrow gap in r²SCAN+rVV10 of a compound of Sb, Te, Hg or Tl can be too wide as well as too narrow."], "values": {"filled_shells": {"Ge 4s": {"electrons_per_atom": 1.4, "centre_eV": -9.26, "lower_mark_eV": -12.8, "upper_mark_eV": -5.3}, "Ge 4p": {"electrons_per_atom": 2.5, "centre_eV": null, "lower_mark_eV": null, "upper_mark_eV": -1.8}, "Te 5s": {"electrons_per_atom": 1.8, "centre_eV": -10.65, "lower_mark_eV": -12.4, "upper_mark_eV": -6.2}, "Te 5p": {"electrons_per_atom": 4.5, "centre_eV": -2.14, "lower_mark_eV": -4.8, "upper_mark_eV": -0.5}}, "shares_within_0.3_eV_of_the_valence_band_top_percent": {"Te 5p": 95, "Ge 4p": 2, "Ge 4s": 1, "the rest": 2}, "shares_within_0.3_eV_of_the_conduction_band_bottom_percent": {"Te 5p": 59, "Ge 4s": 27, "Ge 4p": 6, "Te 5s": 3, "the rest": 6}, "shares_of_the_highest_filled_state_percent": {"Te 5p": 96, "Ge 4p": 1, "Ge 4s": 1, "the rest": 1}, "shares_of_the_lowest_empty_state_percent": {"Te 5p": 60, "Ge 4s": 28, "Ge 4p": 4, "Te 5s": 2, "the rest": 6}}, "structure": {"cell": {"a": 7.262, "b": 9.113, "c": 11.342, "alpha": 75.89, "beta": 77.15, "gamma": 70.77}, "sites": [["Li", "1a", 0, 0, 0], ["Li", "1f", 0.5, 0, 0.5], ["Li", "2i", 0.0149, 0.3498, 0.6889], ["Li", "2i", 0.4704, 0.321, 0.1785], ["Ge", "2i", 0.039, 0.0398, 0.2928], ["Ge", "2i", 0.0487, 0.742, 0.5975], ["Ge", "2i", 0.066, 0.6105, 0.95], ["Te", "2i", 0.2435, 0.3332, 0.4273], ["Te", "2i", 0.2499, 0.1501, 0.092], ["Te", "2i", 0.2556, 0.0126, 0.7531], ["Te", "2i", 0.2656, 0.6668, 0.0811], ["Te", "2i", 0.2742, 0.5199, 0.7431], ["Te", "2i", 0.3003, 0.8018, 0.4005]], "relaxed_in": "r²SCAN+rVV10", "starting_structure": "a calculated one from the Materials Project"}, "ground_state": {"method": "r²SCAN+rVV10", "program": "our DFT code", "energy_above_hull_meV_per_atom": 0, "magnetic_order": "none"}, "notes_on_the_results": {"notes": ["Part of Ge 4p lies far down, among the s bands, which pull its lower mark down to −11.1 eV, and can pull its centre too, which comes out at −4.54 eV, so neither is given as a value."]}, "run_times": {"this_property": ["Our DFT code, r²SCAN+rVV10 single point with density of states (24 atoms, 60 k-points, 280-point k-mesh for the density of states): 2.3 min on 16 vCPUs (AMD EPYC)."]}}